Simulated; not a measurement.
{"formula": "La4CoSb2", "space_group": "I4/mmm", "property": "Bader charges", "method": {"name": "r²SCAN+rVV10, with Bader's analysis of the density", "program": "our DFT code", "known_error": "In our tests on over 100 crystals, our DFT code's and VASP's mean charges of an element differed by 0.01 e in the median, and by about 0.3 e at most, in perchlorates, where our DFT code's match a calculation with all the electrons."}, "notes": ["Sites are numbered by element in the order of the structure's list, and are given only where an element's atoms differ by 0.05 e or more.", "A Bader charge is not an oxidation state: in a salt it's usually smaller, and in an alloy it also counts how the atoms share the space.", "Our own script averages the atoms' charges, and gives any maximum of the density on a bond between two like atoms of a non-metal or metalloid to those atoms.", "Electrons between the atoms, as in an electride, count as an atom's unless the density has a maximum there.", "The values leave out spin–orbit coupling.", "The remaining notes are on the crystal's structure and ground state.", "r²SCAN puts the magnetic metals Cr, Fe and Co too low in energy beside many of their compounds, so one that has been made can seem unstable, most of all where that element is among its competing phases."], "structure": {"cell": {"a": 4.936, "c": 17.649}, "sites": [["La", "4c", 0, 0.5, 0], ["La", "4e", 0, 0, 0.1717], ["Co", "2a", 0, 0, 0], ["Sb", "4e", 0, 0, 0.3583]], "relaxed_in": "r²SCAN+rVV10", "starting_structure": "a calculated one from the Alexandria database"}, "values": {"mean_charges_e": {"La": 1.24, "Co": -1.33, "Sb": -1.81}, "charges_of_unlike_sites_e": {"La1": 1.0, "La2": 1.47}, "mean_basin_volumes_Å3": {"La": 25.2, "Co": 19.2, "Sb": 47.4}}, "ground_state": {"method": "r²SCAN+rVV10", "program": "our DFT code", "energy_above_hull_meV_per_atom": 47, "magnetic_order": "none"}, "run_times": {"this_property": ["Our DFT code, r²SCAN+rVV10 single point with Bader charges (7 atoms, 392 k-points): 29 s on 4 vCPUs (AMD EPYC)."]}}